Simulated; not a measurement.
{"formula": "Ac2MnSnO6", "space_group": "C2/m", "property": "magnetocrystalline anisotropy and orbital moments", "method": {"name": "r²SCAN with spin–orbit coupling, in the projected form, by second variation", "program": "dft", "known_error": "On insulators with first-row d³ or high-spin d⁵ ions in our tests, it missed the measured anisotropy by up to 0.35 meV per magnetic atom. On eight of those in the DFT code, second variation missed by up to 0.13 meV, which was half of that crystal's measured value, and gave the wrong sign for one with a tiny anisotropy. r²SCAN has no unique form for spins that can tilt. On 60 random magnets with small cells, in the DFT code but with older PAW data and coarser k-meshes, the spin–orbit part in its multicollinear form, which we trust less, differed from the projected form's by a median of 21%, and had the other sign for 6. In the projected form, second variation came within 10% of self-consistent runs for 56 of the 58 of those that had both."}, "notes": ["With so heavy an element, second variation can be a third off a self-consistent result.", "The anisotropy is for 0 K, and includes the dipolar energy.", "An element's sites are numbered as they come in the structure.", "The remaining notes are on the crystal's structure and ground state.", "In our tests on oxides of divalent Mn or Ni, the gap in r²SCAN with a U was mostly too narrow, by up to 1.8 eV.", "r²SCAN+U can choose the wrong magnetic order, or give one to a crystal that really has none."], "caution": "Some of these results are doubtful; see the notes after them.", "structure": {"cell": {"a": 10.119, "b": 5.797, "c": 5.882, "beta": 125.28}, "sites": [["Mn", "2a", 0, 0, 0], ["Ac", "4i", 0.2497, 0, 0.7391], ["Sn", "2d", 0, 0.5, 0.5], ["O", "4i", 0.2579, 0, 0.169], ["O", "8j", 0.0508, 0.2534, 0.3083]], "relaxed_in": "r²SCAN+U (U = 1.7 eV on Mn)", "starting_structure": "a calculated one from the Alexandria database"}, "values": {"anisotropy_constant_MJ_per_m3": 0.025, "anisotropy_energy_meV_per_magnetic_atom": 0.022, "easy_axis": "[0.67 0.16 1]", "hard_axis": "[0.15 1 −0.89]", "direction_is_clear_of_the_known_error": false}, "ground_state": {"method": "r²SCAN+U", "program": "dft", "energy_above_hull_meV_per_atom": 0, "magnetic_order": "antiferromagnetic"}, "notes_on_the_results": {"notes": ["In the calculated order, spins are opposed in all of the Mn–Mn pairs at 5.80 Å and in half at 5.83 Å. The real crystal's pattern can be another.", "Spin–orbit coupling is added to the collinear state by second variation. In r²SCAN the spin moments within atomic spheres are Mn ±4.16, O1 ±0.03, O2 ±0.03 μB. This calculation leaves out the U, so its moments and gap differ from the ground state's. Without spin–orbit coupling, and on a rough k-mesh, the gap is about 1.8 eV.", "The easiest direction comes out as [0.67 0.16 1]. Spins along [−0.33 1 0.51] cost 0.0216 meV per magnetic atom more, and along [0.15 1 −0.89], the hardest, 0.0620. The barrier between the first two is K = 0.0246 MJ/m³. K is less than semilocal functionals usually miss by in an insulator, so which direction is easier isn't settled. The order has less symmetry than the crystal, and this is for the domain whose spins are reversed by the shortest step along [110] and kept by that along [1 −1 0].", "In meV per magnetic atom, the energy along [−0.33 1 0.51] less that along [0.67 0.16 1] is made of +0.0217 from spin–orbit coupling in second variation and −0.0001 from the dipolar fields between the atoms (without a sample's shape). Half the change in each element's spin–orbit energy is Mn +0.0101, Ac +0.0055, Sn +0.0054, O −0.0002. That splits what two elements cause together equally between them, and would add up to the first part if second order were exact.", "Orbital moments projected on orthogonalised (Löwdin) atomic orbitals are all under 0.002 μB.", "The dipolar part is summed over the spin density of the run without spin–orbit coupling. It leaves out each atom's field on itself, taking an atom to be all the points that lie nearest to it. With touching spheres as the atoms, it would be −0.0011 meV per magnetic atom, in place of −0.0001.", "In its projected form, r²SCAN sees the spin density only along the direction that is being tested, so a tilt of the spins away from that direction has no exchange field.", "The finest k-mesh has 256 points, with a smearing of 0.05 eV. The directions are compared by their free energies at that smearing. The PAW data and the cutoff, of 594 eV, are the defaults of the DFT code."]}, "run_times": {"this_property": ["r²SCAN single point (20 atoms, 32 k-points, spin-polarised): 52 s on 4 vCPUs (Intel Xeon).", "NumPy and SciPy, dipolar sum over the spin density: 22 s on 4 vCPUs (Intel Xeon).", "r²SCAN single point with force-theorem magnetic anisotropy, continued from the converged state, 2 runs (20 atoms, 32 k-points, spin-polarised): 4.3 min and 16 min (256-point k-mesh for the non-self-consistent bands) on 4 vCPUs (Intel Xeon).", "Together these used 85 vCPU-minutes."]}}